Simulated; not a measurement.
{"formula": "NaRhF4", "space_group": "P2_1/c", "property": "electric field gradients and quadrupole couplings", "method": {"name": "r²SCAN", "program": "dft", "known_error": "In our tests on 74 crystals, 83 quadrupole couplings of various elements lay typically 10% from the measured ones, and within 25% four times in five, though small ones can be far off."}, "notes": ["The gradients are for atoms at rest. Vzz is the tensor's principal value of largest size. A coupling is the size of eQVzz/h, for the isotope's tabulated quadrupole moment Q (Stone, IAEA, INDC(NDS)-0833, 2021). A site's number counts its element's sites in the structure's order.", "The remaining notes are on the crystal's structure and ground state.", "In our tests on compounds of Rh, Ir, Pd, Pt or Au with oxygen or a halogen, the gap in r²SCAN was typically 30 to 50% narrower than HSE06's, which may itself be too wide."], "values": {"sites": {"Na": {"Vzz_1e21_V_per_m2": 2.27, "asymmetry": 0.53, "Vzz_axis": "at 86° to its shortest bond (to F)", "isotope": "23Na", "quadrupole_coupling_size_MHz": 5.71, "highest_NQR_line_MHz": 2.99}, "Rh": {"Vzz_1e21_V_per_m2": -10.9, "asymmetry": 0.11}, "F1": {"Vzz_1e21_V_per_m2": 16.7, "asymmetry": 0.1}, "F2": {"Vzz_1e21_V_per_m2": 16.1, "asymmetry": 0.76}}}, "structure": {"cell": {"a": 5.678, "b": 4.966, "c": 5.255, "beta": 97.45}, "sites": [["Na", "2a", 0, 0, 0], ["Rh", "2d", 0.5, 0, 0.5], ["F", "4e", 0.1833, 0.1393, 0.3772], ["F", "4e", 0.3776, 0.6728, 0.3008]], "relaxed_in": "r²SCAN", "starting_structure": "a calculated one from the Open Quantum Materials Database"}, "ground_state": {"method": "r²SCAN", "program": "dft", "energy_above_hull_meV_per_atom": 12, "magnetic_order": "none"}, "notes_on_the_results": {"notes": ["The remaining notes are on the crystal's structure and ground state.", "The crystal lies 12 meV per atom above another structure of this formula, one built by analogy with a form of NaSbF₄, in space group P2_1/c too but with its atoms arranged differently."]}, "run_times": {"this_property": ["r²SCAN single point with electric field gradients (12 atoms, 250 k-points): 18 s on 4 vCPUs (Intel Xeon)."]}}